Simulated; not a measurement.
{"formula": "SrCr(AsO4)2", "space_group": "C2/m", "property": "magnetic ordering temperature, exchange couplings and magnons", "method": {"name": "r²SCAN+U (U = 1 eV on Cr) fit to collinear orders' energies, with a classical Monte Carlo", "program": "The DFT code and UppASD 6.0.2", "known_error": "On oxides and fluorides with a U it was mostly too low, and came within a quarter of the measured ordering temperature for 7 of 9 in our first test but only 1 of 11 in a second, where it gave 0.1 to 2 times the measured one, and it was far too high for a ferromagnetic iodide."}, "notes": ["These values belong to the calculated collinear order, which may well not be the real one, and another order would have others.", "The couplings are from the energies of collinear orders, with the relaxed crystal held. 10 runs were made, in cells of up to 24 atoms. The k-meshes have 64 to 72 points.", "The model leaves out anisotropy, which can hold a collinear order against a small gain.", "The Curie–Weiss temperature is much rougher than an ordering temperature, and can have the wrong sign where couplings compete.", "A coupling's neighbours are the number of such pairs that an atom of its first site has, on average.", "With the same couplings, quantum spins S would have mean-field and Curie–Weiss temperatures (S + 1)/S times as large as these classical ones.", "With a U the couplings and magnons may still be too strong. Classical spins order too low, which can hide that in the temperature.", "The remaining notes are on the crystal's structure and ground state.", "r²SCAN+U can choose the wrong magnetic order, or give one to a crystal that really has none."], "caution": "Some of these results are doubtful; see the notes after them.", "values": {"neel_temperature_K": 2.5, "mean_field_temperature_K": 14, "curie_weiss_temperature_K": -11, "model_keeps_the_order": false, "magnon_bandwidth_meV": null, "mean_spins_with_what_they_induce_μB": {"Cr": 2.0}, "chief_couplings": [{"pair": "Cr–Cr", "distance_Å": 4.81, "neighbours": 4, "spins": "half opposed", "J_meV": 0.2}, {"pair": "Cr–Cr", "distance_Å": 5.4, "neighbours": 2, "spins": "opposed", "J_meV": -1.83}, {"pair": "Cr–Cr", "distance_Å": 7.42, "neighbours": 2, "spins": "opposed", "J_meV": -0.04}, {"pair": "Cr–Cr", "distance_Å": 8.59, "neighbours": 4, "spins": "half opposed", "J_meV": 0.01}, {"pair": "Cr–Cr", "distance_Å": 9.18, "neighbours": 4, "spins": "parallel", "J_meV": -0.01}]}, "structure": {"cell": {"a": 7.956, "b": 5.403, "c": 7.424, "beta": 94.3}, "sites": [["Sr", "2a", 0, 0, 0], ["Cr", "2c", 0, 0, 0.5], ["As", "4i", 0.3734, 0, 0.7107], ["O", "4i", 0.2313, 0, 0.5265], ["O", "4i", 0.3058, 0, 0.9159], ["O", "8j", 0.0057, 0.2426, 0.307]], "relaxed_in": "r²SCAN+U (U = 1 eV on Cr)", "starting_structure": "a calculated one from the Alexandria database"}, "ground_state": {"method": "r²SCAN+U", "program": "dft", "energy_above_hull_meV_per_atom": 50, "magnetic_order": "antiferromagnetic"}, "notes_on_the_results": {"notes": ["They are fitted to E = −Σ J e·e over pairs of unit vectors, so a positive J favours parallel spins. There are 5 couplings, out to 9.2 Å, which take in those of longer bonds. The fit has no separate term for 3 bonds within that reach. They have as many terms as there are energies, so nothing tests the fit.", "All of one atom's couplings add up to: Cr +3.73 meV. In such a sum each counts as positive where it favours this order. In the model, parallel spins lie 3.4 meV per spin above this order, with the structure held.", "Cooled in UppASD, the model ends in a spiral or canted state, 0.01 meV per spin below this order. That gain is 0.5% of the cooled state's energy. In that state the Cr–Cr pairs at 4.81 Å that are opposed in this order have a mean cosine of −0.09, and the Cr–Cr pairs at 4.81 Å that are parallel in this order have a mean cosine of +0.17.", "In a classical Monte Carlo (UppASD) the cooled state orders at 2.5 K, against 14 K in mean field. That state isn't the collinear order that was calculated, but is nearly level with it and has no net moment either, so its temperatures are taken for the crystal's. In one direction its order has next to no stiffness, since its layers or chains are hardly coupled or since couplings cancel, and a lone layer or chain of such spins never quite orders. So the Monte Carlo's figure is only an estimate: the temperature at which the order spreads across the finite sample that was simulated, or across one of its layers. Whether and where the real crystal orders would depend on its anisotropy and on quantum fluctuations, which are left out.", "The remaining notes are on the crystal's structure and ground state.", "In our tests on oxides of tetravalent or pentavalent Cr, so narrow a gap in r²SCAN with a U was typically a quarter of HSE06's. So it may be several times too narrow, though the only one that we could set against measurement was too wide."]}, "run_times": {"this_property": ["r²SCAN+U single point, 10 runs (24 atoms, spin-polarised): from 17 s to 27 s (both of those: 72 k-points) on 16 vCPUs (AMD EPYC), summing to 3.7 min.", "UppASD, classical Heisenberg Monte Carlo temperature scan with the model's ground state and spin waves (2 spins and 16 couplings per cell, supercells of some thousands of spins): 26 s on 16 vCPUs (Intel Xeon).", "Together these used 66 vCPU-minutes."]}}